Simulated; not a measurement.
{"formula": "Hg3PuTe2F6", "space_group": "C2/m", "property": "relaxed structure and formation energy", "method": {"name": "r²SCAN+rVV10", "program": "dft", "known_error": "On compounds of Pa to Cm in our tests, with or without rVV10, it missed over 50 measured formation enthalpies by 0.07 to 0.08 eV per atom and 147 volumes by 2.2% on average."}, "notes": ["A learned potential took the relaxation's first steps, and DFT finished it. No distortion of lower symmetry was looked for, except any that an order of spins or orbitals brings, so the crystal may be unstable against one.", "The hull is built from a list of measured and predicted phases of these elements, in the same method. Most of those were relaxed by a learned potential and then loosely by DFT, which in a few left the potential's cell as it was.", "In our tests the cohesive energies of Th to Cm missed by up to 1 eV per atom.", "The density takes Pu's mass number as 244.", "A label such as Hg1 counts that element's sites, in the structure's order.", "Our list of phases has no other structure of this formula, so none was compared.", "A partly filled 5f shell has several states in r²SCAN, and a calculation can end in one that is up to 0.1 eV per atom above the lowest, with another gap and another ranking of the magnetic orders.", "The moments on plutonium are the spins alone, without the orbital moment, which opposes the spin and is usually as large or larger. The real moments on plutonium, and their order, may be quite different, or they may vanish.", "Plutonium has no stable isotope, so this crystal is radioactive.", "The calculation leaves out spin–orbit coupling, which may narrow its gap.", "r²SCAN+rVV10 can choose the wrong magnetic order, or give one to a crystal that really has none."], "caution": "Some of these results are doubtful; see the notes after them.", "values": {"formation_energy_eV_per_atom": -2.158, "energy_above_hull_meV_per_atom": 0, "cohesive_energy_eV_per_atom": 3.51, "band_gap_eV": 1.38, "gap_is_direct": false, "least_direct_gap_eV": 1.46, "density_g_per_cm3": 8.68, "volume_Å3_per_atom": 19.37, "magnetic_order": "ferromagnetic", "kind_of_order_is_decided_in_this_method": false, "net_moment_μB_per_formula_unit": 4.0, "dimensions_of_bonding": 3, "is_polar": false, "nearest_neighbours_Å": {"Pu–F": 2.19, "Hg–Te": 2.66}, "neighbours": {"Hg1": "2 Te at 2.66 Å (180° apart) [2 more Te at 3.80 Å]", "Hg2": "2 Te at 2.67 Å and 2 F at 2.71 Å [HgTe₂F₂, flat, with angles of 82, 98 and 180°; 2 more F at 3.02 Å]", "Pu": "8 F (4 at 2.19, 2 at 2.33 and 2 at 2.45 Å) [PuF₈ cube]", "Te": "3 Hg (1 at 2.66 and 2 at 2.67 Å)", "F1": "2 Pu at 2.33 and 2.45 Å (118° apart)", "F2": "1 Pu at 2.19 Å and 1 Hg at 2.71 Å"}, "shortest_distances_of_other_pairs_Å": {"Hg–Hg": 3.98}, "lowest_mixture_of_other_formulas": [{"formula": "PuF3", "space_group": "P6_3cm", "share_of_atoms": 0.333, "formation_energy_eV_per_atom": -4.221, "structure_is_by_analogy": true}, {"formula": "TeF4", "space_group": "P2_12_12_1", "share_of_atoms": 0.312, "formation_energy_eV_per_atom": -2.272, "structure_is_from": "the Materials Project"}, {"formula": "HgTe", "space_group": "F-43m", "share_of_atoms": 0.208, "formation_energy_eV_per_atom": -0.161, "structure_is_from": "the Materials Project"}, {"formula": "Hg", "share_of_atoms": 0.146}], "energy_above_that_mixture_meV_per_atom": -8}, "structure": {"cell": {"a": 15.466, "b": 8.37, "c": 4.104, "beta": 118.96}, "sites": [["Hg", "2a", 0, 0, 0], ["Hg", "4f", 0.25, 0.25, 0.5], ["Pu", "2d", 0, 0.5, 0.5], ["Te", "4i", 0.177, 0, 0.0413], ["F", "4i", 0.4095, 0, 0.8524], ["F", "8j", 0.0964, 0.2914, 0.6353]], "relaxed_in": "r²SCAN+rVV10", "before_relaxation": {"source": "a calculated one from the Alexandria database", "space_group": "C2/m", "cell": {"a": 14.599, "b": 7.491, "c": 5.399, "beta": 106.75}, "sites": [["Hg", "2a", 0, 0, 0], ["Hg", "4f", 0.25, 0.25, 0.5], ["Pu", "2d", 0, 0.5, 0.5], ["Te", "4i", 0.1932, 0, 0.123], ["F", "4i", 0.3955, 0, 0.7143], ["F", "8j", 0.0844, 0.2885, 0.7305]]}}, "notes_on_the_results": {"notes": ["Another state ties with parallel spins, which are shown by convention.", "The crystal's relaxation moved far from the starting structure.", "Through its 2 Te, Hg1 shares corners with 4 Hg (Hg–Te–Hg 97°). Through its 2 Te and 2 F, Hg2 shares corners with 4 Hg (Hg–Te–Hg 97 to 103°) and 2 Pu. Through its 8 F, Pu shares edges with 2 Pu, and corners with 4 Hg.", "The crystal's strongest bonds, judged by their lengths, formed layers before its relaxation, and now form a three-dimensional network. A bond that joins them, Pu–F, has shortened from 4.07 to 2.33 Å.", "The formation energy is relative to solid Hg, distorted δ-Pu (not its usual form, antiferromagnetic in r²SCAN+rVV10, unlike the real metal), trigonal Te and F₂ molecules.", "The magnetic order is undecided, since the lowest states are too close to rank with confidence.", "The magnetic order is in doubt, since the runs that ranked the orders may have filled the orbitals differently.", "The band gap is indirect, from a point near k = (0, 0.67, 0) to the zone-boundary point k = (0.5, 0.5, −0.5). Both edges of the gap belong to the majority spin. The least direct gap within one spin lies at a point near k = (0.13, 0.63, 0). r²SCAN puts the filled 5f levels of plutonium too high and the empty ones too low, so the real gap may be much wider than r²SCAN's, as it was by 1.5 to 2 eV in our tests of three dioxides. Here k is in the reciprocal axes of the conventional cell.", "Its bands and formation energy have no values with spin–orbit coupling, since the further runs for that didn't find the crystal's gap again, even without the coupling. In r²SCAN+rVV10 their gaps are 1.25 eV with it and 1.27 eV without it, on their own k-mesh."]}, "run_times": {"relaxation_and_ground_state": ["The learned potential PET-OMat, first guess at the structure, which DFT may not use (12 atoms): 8 s on 4 vCPUs (AMD EPYC).", "r²SCAN+rVV10 single point, 5 runs (12 atoms, spin-polarised): from 22 s (32 k-points, light settings) to 2.3 min (36 k-points) on 4 vCPUs, summing to 4.0 min.", "r²SCAN+rVV10 single point, 11 runs (spin-polarised): from 18 s (12 atoms, 64 k-points, light settings) to 4.8 min (24 atoms, 96 k-points) on 16 vCPUs, summing to 12 min.", "r²SCAN+rVV10 relaxation, 6 runs (spin-polarised): from 98 s (12 atoms, 168 k-points, 2 steps) to 18 min (24 atoms, 24 k-points, 13 steps) on 16 vCPUs (Intel Xeon), summing to 47 min.", "r²SCAN+rVV10 relaxation (24 atoms, 105 k-points, spin-polarised, 9 steps): 18 min on 32 vCPUs (Intel Xeon).", "r²SCAN+rVV10 single point with band energies, 4 runs (12 atoms, spin-polarised): from 33 s (30 k-points, bands at 18 k-points) to 50 s (168 k-points, bands at 46 k-points) on 16 vCPUs, summing to 2.7 min.", "r²SCAN+rVV10+SOC single point with band energies, 2 runs (12 atoms, 30 k-points): 77 s (bands at 18 k-points) and 10 min (with a search for the band edges over many further k-points) on 16 vCPUs.", "Together these used 30 vCPU-hours."]}}